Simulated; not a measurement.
{"formula": "MgRhPtGa", "space_group": "F-43m", "property": "optical response and colour of a metal", "method": {"name": "r²SCAN", "program": "dft", "known_error": "In our tests on 21 metals, its reflectance near 633 nm missed the measured one by 4 percentage points in the median, but by 19 to 28 in copper, TiN and AuAl₂, and in an earlier test by 38 in VN."}, "notes": ["The spectrum is that of independent particles, without local fields or spin–orbit coupling. The free electrons' damping isn't calculated, but taken as 0.1 eV. The transitions between bands are smeared by 0.1 eV, and their lifetimes, which would smooth peaks and dips, are left out.", "A reflectance is a flat surface's at normal incidence, and the colour is that of its mirror reflection in daylight. They and ε are means over polarisations. The film is free-standing and has that mean ε, and the sunlight is AM1.5G. The sphere is far smaller than the wavelength, and a value for a range is a mean over photon energy. The dip is the lowest clear local minimum from 390 to 750 nm, and its place is only rough.", "The lowest plasmon is taken as the first energy at which ε₁ rises through zero with an ε₂ under 2, or under 5 if that zero is sharp. The strongest peak of energy loss can lie far higher. Over 8 eV ε₁ often grazes zero, so the plasmon can be many eV wide, and another zero could have counted. Its energy hasn't been tested against measurement."], "structure": {"cell": {"a": 6.12}, "sites": [["Mg", "4a", 0, 0, 0], ["Rh", "4c", 0.25, 0.25, 0.25], ["Pt", "4d", 0.75, 0.75, 0.75], ["Ga", "4b", 0.5, 0.5, 0.5]], "relaxed_in": "r²SCAN", "starting_structure": "a calculated one from the Alexandria database"}, "values": {"unscreened_plasma_energy_of_free_electrons_eV": 5.35, "lowest_plasmon_eV": 18.35, "interband_onset_eV": null, "reflectance_percent": {"450 nm": 38, "550 nm": 48, "633 nm": 53, "650 nm": 53}, "permittivity_at_633_nm": {"ε1": -2.3, "ε2": 16}, "dip_in_reflectance": {"wavelength_nm": 440, "reflectance_percent": 37}, "interband_ε2": {"0.5 eV": 34, "0.75 eV": 28, "1 eV": 22, "1.25 eV": 20, "1.5 eV": 18, "2 eV": 15, "3 eV": 12, "5 eV": 6.5}, "plasmonic_quality_−ε1/ε2_at_633_nm": 0.15, "colour_CIELAB": {"L*": 75, "a*": 1, "b*": 11, "C*": 11}, "sunlight_absorbed_by_an_opaque_piece_percent": 43, "daylight_through_a_10_nm_film_percent": 34, "absorption_of_a_small_sphere_in_water_um2_per_um3": {"400 to 700 nm": 19, "700 to 1350 nm": 7.0}, "mean_interband_ε2_from_800_to_2500_nm": 24}, "ground_state": {"method": "r²SCAN", "program": "dft", "energy_above_hull_meV_per_atom": 61, "magnetic_order": "none"}, "notes_on_the_results": {"notes": ["The mean ε₁ first rises through zero at 2.50 eV, but with an ε₂ of 11 that is too damped to count as a plasmon. The lowest zero that is sharp, or has little loss, is the plasmon at 18.35 eV.", "Up to 8 eV, the mean ε₂ of the transitions between bands has local peaks of 14 at 3.2 eV and 8.5 at 5.2 eV. It is already over 1 at 0.3 eV, the lowest energy that is looked at, so no onset is given. A clear window, in which it stays under 1 just above the plasmon, is looked for only where the plasmon lies under 5 eV.", "Between 0.5 and 5 eV, a small sphere of it in water absorbs with its most prominent peak at 4.56 eV, where its cross-section for each volume is 58 μm² per μm³ and ε is −0.04 + 6.6i. The sphere's plasmon needs ε₁ near −3.5 and a small ε₂."]}, "run_times": {"this_property": ["r²SCAN single point with independent-particle optics (4 atoms, 1,024 k-points, 59 bands, k·p interpolation between the k-points): 28 s on 4 vCPUs (AMD EPYC)."]}}